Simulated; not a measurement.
{"formula": "CaFeAsF", "space_group": "P4/nmm", "property": "refractive index and optical absorption", "method": {"name": "r²SCAN by independent particles, moved to HSE06's gap, without excitons, local fields, phonons or spin–orbit coupling", "program": "dft", "known_error": "We have no test on magnets, and in our tests on 54 other crystals with direct gaps over 1.2 eV, it missed the refractive index measured below the gap by 3% on average."}, "notes": ["HSE06 can hold up moments and open a false gap in a compound that is really a metal, as many with one d electron or a mixed valence are.", "The onsets share the error of HSE06's gap. In our tests on 44 magnetic insulators of 3d metals, HSE06 missed the measured gap, mostly an edge of absorption, by 0.7 eV on average, and was usually too wide.", "The remaining notes are on the crystal's structure and ground state.", "In square sheets of Fe in tetrahedra, r²SCAN gives moments that are too large, and often a gap. Real crystals with such sheets are mostly metals, with smaller moments or, as in FeSe and LiFeAs, no magnetic order.", "r²SCAN can choose the wrong magnetic order, or give one to a crystal that really has none."], "caution": "Some of these results are doubtful; see the notes after them.", "values": {"refractive_index_at_long_wavelengths": 3.12, "electronic_permittivity": 9.73, "refractive_index_at_589_nm": 4.01, "refractive_index_at_589_nm_by_polarisation": {"across c": 4.44, "along c": 2.95}, "birefringence_at_long_wavelengths": 0.895, "birefringence_at_589_nm": 1.525, "abbe_number": null, "onset_of_direct_absorption_at_1_per_μm_eV": 1.12, "onset_above_band_gap_eV": 0.0, "onset_of_direct_absorption_at_10_per_μm_eV": 1.63, "direct_absorption_at_589_nm_per_μm": 5.5, "efficiency_of_an_ideal_solar_cell_0.5_μm_thick_by_direct_absorption_percent": 32.3}, "structure": {"origin_choice": 2, "cell": {"a": 3.915, "c": 8.583}, "sites": [["Ca", "2c", 0.25, 0.25, 0.3502], ["Fe", "2a", 0.75, 0.25, 0], ["As", "2c", 0.25, 0.25, 0.8314], ["F", "2b", 0.75, 0.25, 0.5]], "relaxed_in": "r²SCAN", "starting_structure": "a calculated one from the Open Quantum Materials Database"}, "ground_state": {"method": "r²SCAN", "program": "dft", "energy_above_hull_meV_per_atom": 0, "magnetic_order": "antiferromagnetic"}, "notes_on_the_results": {"notes": ["Every transition is moved up by 0.77 eV, which makes the least direct gap 1.12 eV, as in HSE06. That is also its band gap.", "The transition across r²SCAN's least direct gap is weak: its Kane energy 2|p|²/m is 0.16 eV, as a mean over polarisations (0.25 across c and 0.00 along c). The first transition at that point whose mean Kane energy is 1 eV or more lies 2.65 eV higher.", "Some polarisation reaches 1 per μm at 1.12 eV, and at 1.86 eV all of them do, a spread of 0.74 eV. By axis, it is first reached at 1.12 eV across c and 1.86 eV along c.", "Up to 8 eV, the mean ε₂, smoothed, has 5 peaks, of which the lowest in energy and the most prominent are 1.9 at 1.2 eV, 4.0 at 1.7 eV, 15 at 2.5 eV and 7.8 at 6.4 eV.", "Light of 589 nm lies above the direct gap, so the index there is the real part of a complex one, which we haven't tested and which can change fast with the wavelength. The mean index rises by 0.0028 from 656 to 486 nm, for an Abbe number of 1071.1, which doesn't count, since the crystal absorbs at or near those wavelengths.", "Sunlight (AM1.5G) offers 43.9 mA/cm² above the band gap of 1.12 eV, of which a film 500 nm thick on a mirror, with no reflection at its front, absorbs 42.6. With only the radiative loss of a perfect absorber with that gap, a film's efficiency would be 32.3%. That is as uncertain as the absorption near the edge.", "The shift exceeds the gap that it corrects, so the strength of the absorption near the edge is uncertain. Where that absorption is strong, the index is uncertain too, even at long wavelengths. In a magnet one shift for all transitions is crude, and those within an ion's own shell, which colour many such crystals, are missing. Its magnetic order, with its orbitals, has less symmetry than the given structure, and so adds to any difference between polarisations. Domains, or warmth, would average that part out.", "The order of its spins splits polarisations that the given structure makes alike, so the spread of the onsets is unsure, and the birefringence may owe something to that order.", "The remaining notes are on the crystal's structure and ground state.", "In its magnetic order, a distortion strains the crystal by up to 1.5%, which is averaged out in the structure that is given."]}, "run_times": {"this_property": ["HSE06 single point with band energies (16 atoms, 32 k-points, bands at 3 k-points, spin-polarised): 58 s on 16 vCPUs (AMD EPYC).", "r²SCAN single point with independent-particle optics, 2 runs (16 atoms, 147 k-points, spin-polarised): 33 s (1 k-point for the optics, 60 empty bands) and 10 min (94 empty bands) on 16 vCPUs (AMD EPYC).", "Together these used 3.2 vCPU-hours."]}}